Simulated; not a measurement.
{"formula": "C5H3NI2", "space_group": "Fmm2", "property": "relaxed structure and formation energy", "method": {"name": "r²SCAN+rVV10", "program": "dft", "known_error": "On molecular and organic crystals with hydrogen in our tests, none with a Hubbard U, it put 14 formation energies 0.1 eV per atom below their measured enthalpies, and made volumes 5% too small, on average. Its competing phases and elements may have used any of our builds. Put on one zero, their energies agreed within 0.13 meV per atom in nine of ten, but about one magnetic run in fifty ended in another state."}, "notes": ["A learned potential took the relaxation's first steps, and DFT finished it. No distortion of lower symmetry was looked for, except any that an order of spins or orbitals brings, so the crystal may be unstable against one.", "The values with spin–orbit coupling rest on a further run, with no atom moved. All the others leave it out.", "The hull is built from a list of measured and predicted phases of these elements, in the same method. Most of those were relaxed by a learned potential and then loosely by DFT, which in a few left the potential's cell as it was.", "The formation energy leaves out zero-point energy, which matters with so much hydrogen.", "The cohesive energy is relative to free atoms, and not to free molecules.", "An organic compound can lie far above the hull and still keep, since its bonds change only over high barriers.", "A label such as C1 counts that element's sites, in the structure's order.", "The formation energy is relative to graphite, H₂ molecules, N₂ molecules and solid I₂.", "Our list of phases has no other structure of this formula, so none was compared.", "In a crystal of molecules, the gap in r²SCAN+rVV10 was typically 35 to 45% narrower than by G₀W₀ in our tests."], "values": {"formation_energy_eV_per_atom": 0.145, "energy_above_hull_meV_per_atom": 356, "cohesive_energy_eV_per_atom": 4.7, "band_gap_eV": 3.12, "gap_is_direct": false, "least_direct_gap_eV": 3.6, "density_g_per_cm3": 3.16, "volume_Å3_per_atom": 15.81, "magnetic_order": "none", "formation_energy_with_spin_orbit_eV_per_atom": 0.149, "band_gap_with_spin_orbit_eV": 3.09, "least_direct_gap_with_spin_orbit_eV": 3.4, "dimensions_of_bonding": 0, "is_polar": true, "nearest_neighbours_Å": {"C–H": 1.08, "C–N": 1.32, "C–I": 2.12}, "neighbours": {"C1 and C3": "1 H at 1.08 to 1.09 Å and 2 C at 1.39 Å (C–C–C 117 to 120°)", "C2": "1 N at 1.32 Å, 1 C at 1.39 Å (N–C–C 124°) and 1 I at 2.12 Å", "H1 and H2": "1 C at 1.08 to 1.09 Å", "N": "2 C at 1.32 Å (117° apart)", "I": "1 C at 2.12 Å"}, "lowest_mixture_of_other_formulas": [{"formula": "NH4I3", "space_group": "Pnma", "share_of_atoms": 0.455, "formation_energy_eV_per_atom": -0.387, "structure_is_from": "the Materials Project"}, {"formula": "C", "share_of_atoms": 0.455}, {"formula": "NH4I", "space_group": "P4/nmm", "share_of_atoms": 0.068, "formation_energy_eV_per_atom": -0.499, "structure_is_from": "the Materials Project"}, {"formula": "N2", "space_group": "P4_2/mnm", "share_of_atoms": 0.023, "formation_energy_eV_per_atom": -0.047, "structure_is_from": "the Materials Project"}], "energy_above_that_mixture_meV_per_atom": 356}, "measured": ["Measured at 148 K: a = 6.804 Å, b = 17.011 Å and c = 6.196 Å (Holmes et al., Acta Crystallographica C, 2002; COD 2012993). The relaxed volume is 3.0% smaller. In the measured cell, the relaxed fractional coordinates put every atom but H within 0.05 Å of its measured place, and every H within 0.21 Å. A measured place of H is often rough, above all where it was found with X-rays, which hardly see H and put it too near the atom that it is bonded to.", "Measured: volume 16.30 Å³/atom (148 K, diffraction)."], "structure": {"cell": {"a": 6.649, "b": 17.026, "c": 6.143}, "sites": [["C", "4a", 0, 0, 0], ["C", "8c", 0, 0.0663, 0.3392], ["C", "8c", 0, 0.0706, 0.1137], ["H", "4a", 0, 0, 0.8228], ["H", "8c", 0, 0.1264, 0.0297], ["N", "4a", 0, 0, 0.4509], ["I", "8c", 0, 0.1711, 0.5244]], "relaxed_in": "r²SCAN+rVV10", "before_relaxation": {"source": "a measured one from the Crystallography Open Database", "space_group": "Fmm2", "cell": {"a": 6.804, "b": 17.011, "c": 6.196}, "sites": [["C", "4a", 0, 0, 0], ["C", "8c", 0, 0.0658, 0.3318], ["C", "8c", 0, 0.071, 0.1083], ["H", "4a", 0, 0, 0.8494], ["H", "8c", 0, 0.119, 0.0365], ["N", "4a", 0, 0, 0.4445], ["I", "8c", 0, 0.1709, 0.5132]]}}, "notes_on_the_results": {"notes": ["The strongest bonds, judged by their lengths, form separate C₅H₃NI₂ groups, and the shortest contact between those is H–N at 2.28 Å. Between atoms other than H it is C–N at 3.34 Å.", "No moments survive from a start with parallel spins.", "The band gap is indirect, from the zone-boundary point k = (1, 0, 0) to the zone-boundary point k = (1, 1, 0). The least direct gap lies at a point near k = (0.87, 0, 0). Here k is in the reciprocal axes of the conventional cell."]}, "run_times": {"relaxation_and_ground_state": ["r²SCAN+rVV10 single point, 2 runs (11 atoms, 48 k-points): 10 s and 20 s (spin-polarised) on 4 vCPUs (Intel Xeon).", "r²SCAN+rVV10 relaxation (11 atoms, 48 k-points, 9 steps): 13 s on 16 vCPUs (Intel Xeon).", "r²SCAN+rVV10 relaxation, 2 runs (11 atoms, 2 steps): 10 s (243 k-points) and 20 s (75 k-points) on 4 vCPUs.", "r²SCAN+rVV10 single point with band energies, 2 runs (11 atoms, 75 k-points): 11 s (bands at 22 k-points) and 17 s (bands at 75 k-points) on 4 vCPUs (Intel Xeon 6975P-C).", "r²SCAN+rVV10+SOC single point with band energies (11 atoms, 48 k-points, bands at 12 k-points): 13 s on 4 vCPUs (Intel Xeon 6975P-C).", "Together these used 10 vCPU-minutes."]}}